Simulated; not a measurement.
{"formula": "SnSe", "space_group": "Pnma", "property": "the electronic and static permittivities, Born charges and optical vibrations at Γ", "method": {"name": "the dielectric response, starting from the crystal as relaxed in PBEsol", "program": "our DFT code", "run_in": "PBEsol", "as_run": ["Our DFT code calculated the response to a field and the vibrations at Γ by perturbation theory in PBEsol, for the relaxed crystal. The k-mesh may be coarse for the vibrations. It wasn't refined further, since a small error in their forces would change the static permittivity by under 4%."], "by_quantity": ["birefringence: PBEsol, of the electrons alone, at long wavelengths; in size", "refractive index: PBEsol, of the electrons alone, at long wavelengths"], "in_general": "Perturbation theory gives the electronic permittivity and, except in most magnets, the Born charges. Where it can't take the ground state's functional, another stands in. Harmonic vibrations give the ions' part. Against measurements, r²SCAN's electronic permittivity was typically 5% off (HSE06's 2%), at worst 31% high or 66% low, and the top frequency 3%. Across 120 crystals, r²SCAN's static permittivity was typically 4% off below 20, and 21% above. Our DFT code gives the electrons' response and force constants. A repeat uses VASP. Our own scripts take slopes where runs give only forces or Berry phases, impose symmetry and sum rules, find the modes, and apply Gonze and Lee's formulas.", "caveats": ["In our tests r²SCAN's ε∞ was 7% above measurement in GaAs, but 29% in Cu₂O, whose band edge has d states."]}, "caution": "Some of these results are doubtful; see the notes after them.", "structure": {"cell": {"a": 11.434, "b": 4.153, "c": 4.361}, "sites": [["Sn", "4c", 0.1181, 0.25, 0.0946], ["Se", "4c", 0.3574, 0.25, 0.0233]], "relaxed_in": "PBEsol", "starting_structure": "a calculated one from the Materials Project"}, "values": {"electronic_permittivity": 24.52, "static_permittivity": 57.3, "refractive_index": 4.951, "birefringence": 0.726, "lowest_optical_vibration_at_Γ_in_cm⁻¹": 31, "highest_vibration_at_Γ_without_the_longitudinal_shift_in_cm⁻¹": 180, "highest_vibration_at_Γ_with_the_longitudinal_shift_in_cm⁻¹": 180}, "notes_on_the_results": {"notes": ["Our DFT code calculated the response to a field and the vibrations at Γ by perturbation theory in PBEsol, for the relaxed crystal. The k-mesh may be coarse for the vibrations. It wasn't refined further, since a small error in their forces would change the static permittivity by under 4%.", "Electronic permittivity ε∞, with the ions held: 21.10 along a, 28.30 along b and 24.14 along c, with a mean of 24.52. Well below the gap and above the vibrations, the mean gives a refractive index of 4.951, and the birefringence is 0.726. Light that passes straight through the layers has indices of 4.913 and 5.320, which differ by 0.407. In PBEsol, whose gaps are usually too narrow, the least direct gap is only 0.45 eV, so the index and the figures that follow from it may be too large. In our tests r²SCAN's ε∞ was 7% above measurement in GaAs, but 29% in Cu₂O, whose band edge has d states.", "Born charges in e, as means over directions: Sn +4.17 (principal values +3.63, +4.22 and +4.66), Se −4.17 (principal values −4.66, −4.45 and −3.40).", "Static permittivity, with the ions free and the cell held: 40.2 along a, 80.8 along b and 50.8 along c, with a mean of 57.3. For a field straight across the layers it is 40.2. Of the 32.8 that the ions add to the mean, 17.5 comes from the vibration at 91 cm⁻¹ (kinetic energy 60% Se and 40% Sn), 7.26 from that at 117 cm⁻¹ (58% Se and 42% Sn) and 5.83 from that at 127 cm⁻¹ (61% Se and 39% Sn). The lowest vibration that adds 0.1 or more is at 51 cm⁻¹ (78% Sn and 22% Se), and adds 0.28. The polar vibrations' mean frequency, weighted by what each adds and taken over inverse squares, is 98 cm⁻¹.", "Optical vibrations at Γ, without the longitudinal shift, run from 31 to 180 cm⁻¹, and number 21. The lowest one's kinetic energy is 75% Sn and 25% Se, and the highest one's 63% Se and 37% Sn. With the field that a long polar wave brings, the polar vibrations reach 174 cm⁻¹ at most, so the highest frequency is still the 180 of one that isn't polar."], "on_the_method": {"caveats": ["In PBEsol, whose gaps are usually too narrow, the least direct gap is only 0.45 eV, so the index and the figures that follow from it may be too large."]}}, "run_times": {"this_calculation": ["Our DFT code, PBEsol DFPT Γ-point phonons, permittivity and Born charges with their ground state (8 atoms, 196 k-points, 2,880-point k-mesh for the field's response in a reduced basis): 4.7 min on 16 vCPUs (Intel Xeon)."]}}